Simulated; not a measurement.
{"formula": "SiC", "space_group": "P3m1", "property": "Seebeck coefficient against doping and temperature", "of": {"carriers": "electrons"}, "method": {"name": "Boltzmann equation at a constant relaxation time, on HSE06's bands with spin–orbit coupling, as our own script fitted them to its levels and r²SCAN's", "program": "The DFT code and BoltzTraP2 26.3.1", "known_error": "In our only tests with gaps over 1 eV in r²SCAN, on three oxides and TiCoSb, whose gaps reach 2.2 eV, it fell short of all 14 measured coefficients, typically by a third. Our checks add no k-points between the lines that a note describes, so a value can occasionally be off by several times what they show, above all where many bands cross near an edge, as in a supercell."}, "notes": ["Each mass is that of one parabolic band with as many electrons and the same conductivity or Seebeck coefficient.", "While one sign of carrier conducts, the coefficient depends on how the relaxation time changes with energy, and not on its length. The second set of values has scattering in proportion to the density of states, which in doped crystals missed measurements by more, nearly always falling short, and sometimes had the wrong sign.", "Doping only moves the Fermi level in the static crystal's bands, which is crude at 10²¹ per cm³. Phonon drag and polarons are left out, and whether the crystal can be so doped or so heated isn't calculated.", "The remaining notes are on the crystal's structure and ground state.", "The gap in r²SCAN is typically 20 to 30% too narrow, by our tests."], "caution": "Some of these results are doubtful; see the notes after them.", "structure": {"cell": {"a": 3.079, "c": 52.865}, "sites": [["Si", "1a", 0, 0, 0], ["Si", "1a", 0, 0, 0.0953], ["Si", "1a", 0, 0, 0.238], ["Si", "1a", 0, 0, 0.4285], ["Si", "1a", 0, 0, 0.5238], ["Si", "1a", 0, 0, 0.7142], ["Si", "1a", 0, 0, 0.8095], ["Si", "1b", "1/3", "2/3", 0.0477], ["Si", "1b", "1/3", "2/3", 0.1905], ["Si", "1b", "1/3", "2/3", 0.3333], ["Si", "1b", "1/3", "2/3", 0.4761], ["Si", "1b", "1/3", "2/3", 0.619], ["Si", "1b", "1/3", "2/3", 0.7619], ["Si", "1b", "1/3", "2/3", 0.9048], ["Si", "1c", "2/3", "1/3", 0.1429], ["Si", "1c", "2/3", "1/3", 0.2856], ["Si", "1c", "2/3", "1/3", 0.3809], ["Si", "1c", "2/3", "1/3", 0.5714], ["Si", "1c", "2/3", "1/3", 0.6667], ["Si", "1c", "2/3", "1/3", 0.8571], ["Si", "1c", "2/3", "1/3", 0.9524], ["C", "1a", 0, 0, 0.0357], ["C", "1a", 0, 0, 0.131], ["C", "1a", 0, 0, 0.2738], ["C", "1a", 0, 0, 0.4642], ["C", "1a", 0, 0, 0.5595], ["C", "1a", 0, 0, 0.7499], ["C", "1a", 0, 0, 0.8453], ["C", "1b", "1/3", "2/3", 0.0835], ["C", "1b", "1/3", "2/3", 0.2262], ["C", "1b", "1/3", "2/3", 0.3691], ["C", "1b", "1/3", "2/3", 0.512], ["C", "1b", "1/3", "2/3", 0.6548], ["C", "1b", "1/3", "2/3", 0.7977], ["C", "1b", "1/3", "2/3", 0.9406], ["C", "1c", "2/3", "1/3", 0.1786], ["C", "1c", "2/3", "1/3", 0.3213], ["C", "1c", "2/3", "1/3", 0.4166], ["C", "1c", "2/3", "1/3", 0.6071], ["C", "1c", "2/3", "1/3", 0.7024], ["C", "1c", "2/3", "1/3", 0.8928], ["C", "1c", "2/3", "1/3", 0.9881]], "relaxed_in": "r²SCAN", "starting_structure": "a calculated one from the Materials Project"}, "values": {"net_doping_per_cm3": [1e+18, 1e+19, 1e+20, 1e+21], "seebeck_coefficient_microvolt_per_K": {"300 K": [-434, -236, -58, null], "600 K": [-495, -296, -106, null], "900 K": [-536, -338, -149, null]}, "seebeck_coefficient_with_scattering_by_density_of_states_microvolt_per_K": {"300 K": [-433, -235, -56, null], "600 K": [-490, -292, -97, null], "900 K": [-519, -321, -120, null]}, "seebeck_coefficient_by_axis_microvolt_per_K": {"a": {"300 K": [-434, -236, -58, null], "600 K": [-495, -296, -106, null], "900 K": [-536, -338, -149, null]}, "c": {"300 K": [null, null, null, null], "600 K": [null, null, null, null], "900 K": [null, null, null, null]}}, "conductivity_over_relaxation_time_1e18_per_ohm_m_s": {"300 K": [0.059, 0.59, 5.7, null], "600 K": [0.058, 0.58, 5.6, null], "900 K": [0.057, 0.56, 5.5, null]}, "conductivity_over_relaxation_time_by_axis_1e18_per_ohm_m_s": {"a": {"300 K": [0.089, 0.89, 8.6, null], "600 K": [0.087, 0.87, 8.4, null], "900 K": [0.085, 0.85, 8.2, null]}, "c": {"300 K": [null, null, null, null], "600 K": [null, null, null, null], "900 K": [null, null, null, null]}}, "fermi_level_above_the_conduction_band_bottom_eV": {"300 K": [-0.08, -0.01, 0.12, null], "600 K": [-0.19, -0.07, 0.11, null], "900 K": [-0.32, -0.14, 0.09, null]}, "conductivity_mass_in_electron_masses": {"300 K": [0.47, 0.48, 0.49, null], "600 K": [0.49, 0.49, 0.5, null], "900 K": [0.5, 0.5, 0.51, null]}, "seebeck_mass_in_electron_masses": {"300 K": [0.63, 0.61, 0.43, null], "600 K": [0.5, 0.49, 0.41, null], "900 K": [0.46, 0.46, 0.44, null]}, "highest_power_factor_over_relaxation_time_1e10_W_per_m_K2_s": {"300 K": 4.8, "600 K": 17, "900 K": 33}, "doping_at_that_power_factor_per_cm3": {"300 K": 6e+20, "600 K": 7e+20, "900 K": 7e+20}, "seebeck_coefficient_at_that_power_factor_microvolt_per_K": {"300 K": -40, "600 K": -71, "900 K": -96}, "with_a_coefficient_of_at_least_100_microvolt_per_K": {"highest_power_factor_over_relaxation_time_1e10_W_per_m_K2_s": {"300 K": 3.7, "600 K": 7.3, "900 K": 26}, "doping_at_that_power_factor_per_cm3": {"300 K": 2e+19, "600 K": 4e+19, "900 K": 5e+20}, "seebeck_coefficient_at_that_power_factor_microvolt_per_K": {"300 K": -168, "600 K": -169, "900 K": -100}}, "gap_of_these_bands_eV": 2.48}, "ground_state": {"method": "r²SCAN", "program": "dft", "energy_above_hull_meV_per_atom": 0, "magnetic_order": "none"}, "notes_on_the_results": {"notes": ["The bands are r²SCAN's, corrected by a fit to HSE06's own levels at 29 k-points. Near the edges the fit misses a point that is left out of it by about 1 meV, on average.", "The bands have a gap of 2.48 eV, against a gap of 1.97 eV in r²SCAN with spin–orbit coupling.", "The sums count the calculated bands' states within 1.2 eV of the band edges, with BoltzTraP2's limit on the Fermi function's argument (fd._FD_XMAX) set to 60. For the second set, our script finds the mean squared velocity at each energy in bins of 0.005 meV, on up to eight randomly shifted k-meshes.", "BoltzTraP2 interpolated the bands from 284 k-points that symmetry leaves distinct, and misses further points near the edges by about 7 meV. The crystal's lattice planes lie up to 52.9 Å apart, so each k-point near a band edge was put on a line of 16 across the zone, at right angles to those planes. As a check, the sums were repeated with lines of half as many, and with a Fourier series that is smoother from one line to the next, each time with other random shifts. That changes the given tables of Seebeck coefficients and conductivities by 1% or less, with a coefficient's size taken as at least 86 μV/K and at most 500. Any that it changes by over 5%, or doesn't give, is null, as is an axis's coefficient wherever its conductivity is. So is any mass or power factor that rests on one, or itself changes by over 10%, or whose best doping isn't settled. The values along an axis are null wherever it conducts under 2% as well as the best, since the fit's errors of a few meV can exceed the bands' own dispersion along it.", "A Seebeck coefficient is also null where the Fermi level would lie over 0.5 eV beyond the gap, which wasn't calculated.", "The values without an axis are for grains of all orientations side by side. It can conduct under 5% as well along c as it does at best, so the coefficient there is of little use.", "The highest power factor is sought among the dopings of 10¹⁷ to 10²¹ per cm³ that give the coefficient the carriers' own sign, and leave the Fermi level within 0.5 eV of the gap. At 300, 600 and 900 K it is still rising at one of those limits. At 300, 600 and 900 K its coefficient is under 100 μV/K in size, so the carriers' own conduction of heat would leave a poor thermoelectric."]}, "run_times": {"this_property": ["r²SCAN+SOC single point with band energies, 4 runs (42 atoms, 64 k-points): from 29 s (bands at 7 k-points) to 80 s (bands at 55 k-points) on 16 vCPUs, summing to 3.6 min.", "Gaussian-process model of a hybrid's correction to the bands, 3 runs: 1 s each on 4 vCPUs (Intel Xeon), summing to 3 s.", "HSE06+SOC single point with band energies, 4 runs (42 atoms, 36 k-points, light settings): from 4.5 min (bands at 4 k-points) to 8.9 min (bands at 6 k-points) on 32 vCPUs, summing to 26 min.", "r²SCAN+SOC single point with band energies, 3 runs (42 atoms, 64 k-points): from 1.9 min to 6.1 min (both of those: bands at 82 k-points) on 16 vCPUs, summing to 10 min.", "BoltzTraP2, band interpolation and Boltzmann transport (42 atoms, 100 bands, 284 irreducible k-points): 21 min on 16 vCPUs (AMD EPYC).", "BoltzTraP2, band interpolation and Boltzmann transport, 2 runs (42 atoms, 100 bands): 2.9 min (148 irreducible k-points) and 17 min (284 irreducible k-points) on 4 vCPUs (AMD EPYC).", "Together these used 25 vCPU-hours."]}}